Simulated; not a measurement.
{"formula": "BaSiP2", "space_group": "C2/c", "property": "electric field gradients and quadrupole couplings", "method": {"name": "r²SCAN+rVV10", "program": "dft", "known_error": "In our tests on 74 crystals, 83 quadrupole couplings of various elements lay typically 10% from the measured ones, and within 25% four times in five, though small ones can be far off."}, "notes": ["The gradients are for atoms at rest. Vzz is the tensor's principal value of largest size. A coupling is the size of eQVzz/h, for the isotope's tabulated quadrupole moment Q (Stone, IAEA, INDC(NDS)-0833, 2021). A site's number counts its element's sites in the structure's order."], "caution": "Some of these results are doubtful; see the notes after them.", "values": {"sites": {"Ba1": {"Vzz_1e21_V_per_m2": 8.82, "asymmetry": 0.51, "Vzz_axis": "at 56° to its shortest bond (to P)", "isotope": "137Ba", "quadrupole_coupling_size_MHz": 50.3, "highest_NQR_line_MHz": 26.2}, "Ba2": {"Vzz_1e21_V_per_m2": 8.75, "asymmetry": 0.37, "Vzz_axis": "at 56° to its shortest bond (to P)", "isotope": "137Ba", "quadrupole_coupling_size_MHz": 49.9, "highest_NQR_line_MHz": 25.5}, "Si1": {"Vzz_1e21_V_per_m2": -0.87, "asymmetry": 0.72}, "Si2": {"Vzz_1e21_V_per_m2": -0.9, "asymmetry": 0.74}, "P1": {"Vzz_1e21_V_per_m2": -5.55, "asymmetry": 0.82}, "P2": {"Vzz_1e21_V_per_m2": -5.57, "asymmetry": 0.82}, "P3": {"Vzz_1e21_V_per_m2": -5.83, "asymmetry": 0.98}, "P4": {"Vzz_1e21_V_per_m2": 6.25, "asymmetry": 0.76}, "P5": {"Vzz_1e21_V_per_m2": -5.56, "asymmetry": 0.82}}}, "structure": {"cell": {"a": 10.402, "b": 10.402, "c": 14.737, "beta": 100.17}, "sites": [["Ba", "8f", 0.0362, 0.1872, 0.3944], ["Ba", "8f", 0.2148, 0.4379, 0.1097], ["Si", "8f", 0.1029, 0.1887, 0.6666], ["Si", "8f", 0.1446, 0.4362, 0.8334], ["P", "4e", 0, 0.4313, 0.25], ["P", "4e", 0, 0.9436, 0.25], ["P", "8f", 0.0442, 0.3128, 0.9275], ["P", "8f", 0.2065, 0.0623, 0.5754], ["P", "8f", 0.2438, 0.1878, 0.2498]], "relaxed_in": "r²SCAN+rVV10", "starting_structure": "a calculated one from the Alexandria database"}, "ground_state": {"method": "r²SCAN+rVV10", "program": "dft", "energy_above_hull_meV_per_atom": 0, "magnetic_order": "none"}, "notes_on_the_results": {"notes": ["Where the asymmetry is near 1, Vzz's sign and axis say little.", "The remaining notes are on the crystal's structure and ground state.", "An estimate puts this formula's other structure higher. It rests on a stored DFT result in the DFT code's r²SCAN, shifted by a fit to the scale of the DFT code's r²SCAN+rVV10. Only the shift depends on a structure that a learned potential relaxed.", "At its size, the gap in r²SCAN+rVV10 is typically 20 to 40% too narrow, by our tests, and can be under half the real one."]}, "run_times": {"this_property": ["r²SCAN+rVV10 single point with electric field gradients (32 atoms, 48 k-points): 15 s on 16 vCPUs (AMD EPYC)."]}}